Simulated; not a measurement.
{"formula": "Tl3AcAs2O6", "space_group": "P-3m1", "property": "refractive index and optical absorption", "method": {"name": "r²SCAN with spin–orbit coupling, by independent particles, with the shift that would give HSE06's gap without the coupling, and without excitons, local fields or phonons", "program": "dft", "known_error": "In our tests it missed 15 measured gaps of compounds of Tl, Pb or Bi by 0.4 eV on average, mostly too low, and eight refractive indices were 4% too high."}, "notes": ["Each transition is smeared by 0.1 eV, which limits how well an onset is placed.", "Local fields, which are strong in a molecule or a molecular ion, would lower the index most along its bonds, and can halve the birefringence.", "The remaining notes are on the crystal's structure and ground state.", "The gap in r²SCAN is typically 20 to 30% too narrow, by our tests.", "With spin–orbit coupling a gap in r²SCAN is usually too narrow, so it needn't be nearer the real one than the gap without."], "values": {"refractive_index_at_long_wavelengths": 2.18, "electronic_permittivity": 4.74, "refractive_index_at_589_nm": 2.28, "refractive_index_at_589_nm_by_polarisation": {"across c": 2.25, "along c": 2.35}, "birefringence_at_long_wavelengths": 0.065, "birefringence_at_589_nm": 0.108, "abbe_number": 14, "onset_of_direct_absorption_at_1_per_μm_eV": 3.44, "onset_above_band_gap_eV": 0.11, "onset_of_direct_absorption_at_10_per_μm_eV": 3.69, "direct_absorption_at_589_nm_per_μm": 0, "efficiency_of_an_ideal_solar_cell_0.5_μm_thick_by_direct_absorption_percent": 1.4}, "structure": {"cell": {"a": 6.161, "c": 7.306}, "sites": [["Tl", "1a", 0, 0, 0], ["Tl", "2d", "1/3", "2/3", 0.3279], ["Ac", "1b", 0, 0, 0.5], ["As", "2d", "1/3", "2/3", 0.8126], ["O", "6i", 0.1872, 0.8128, 0.6997]], "relaxed_in": "r²SCAN", "starting_structure": "a calculated one from the Alexandria database"}, "ground_state": {"method": "r²SCAN", "program": "dft", "energy_above_hull_meV_per_atom": 61, "magnetic_order": "none"}, "notes_on_the_results": {"notes": ["Every transition is moved up by 0.60 eV, which without the coupling would make the least direct gap 3.68 eV, as in HSE06. The coupling narrows r²SCAN's least direct gap by 0.24 eV, to 2.84 eV, which the shift makes 3.44 eV. It narrows r²SCAN's band gap by 0.33 eV, and the same change turns the 3.66 eV in HSE06 into 3.33 eV.", "Some polarisation reaches 1 per μm at 3.44 eV, and at 3.53 eV all of them do, a spread of 0.09 eV. By axis, it is first reached at 3.53 eV across c and 3.44 eV along c.", "Up to 10 eV, the mean ε₂, smoothed by 0.1 eV, has peaks of 6.1 at 5.1 eV and 5.6 at 7.1 eV.", "Without the coupling, by the same functional and shift, absorption would reach 1 per μm at 3.75 eV, which is 0.09 eV above its band gap of 3.66 eV; the spread between polarisations would be 0.16 eV; the index at 589 nm would be 2.24; the Abbe number would be 16.9; a film's efficiency would be 0.4%."]}, "run_times": {"this_property": ["r²SCAN single point (12 atoms, 4×4×4 k-mesh): 10 s on 4 vCPUs (Intel Xeon).", "HSE06 single point with band energies (12 atoms, 18 k-points, bands at 2 k-points): 14 s on 16 vCPUs (Intel Xeon).", "r²SCAN+SOC single point with band energies (12 atoms, 4×4×4 k-mesh, with a search for the band edges over many further k-points): 4.4 min on 16 vCPUs (Intel Xeon).", "r²SCAN+SOC single point with independent-particle optics (12 atoms, 100 k-points, 6,400-point k-mesh for the optics, 118 empty bands): 40 min on 32 vCPUs (Intel Xeon).", "r²SCAN single point with independent-particle optics (12 atoms, 100 k-points, 6,400-point k-mesh for the optics, 59 empty bands): 5.4 min on 16 vCPUs (Intel Xeon).", "r²SCAN single point with independent-particle optics (12 atoms, 100 k-points, 59 empty bands, k·p interpolation between the k-points): 11 min on 4 vCPUs (Intel Xeon).", "Together these used 25 vCPU-hours."]}}